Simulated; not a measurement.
{"formula": "BaBe(PO4)F", "space_group": "Cc", "property": "spin–orbit splittings at the band edges", "method": {"name": "r²SCAN with spin–orbit coupling", "program": "dft", "known_error": "In our tests on 11 semiconductors with no atom heavier than tellurium, r²SCAN's split-off energies were typically 5% under the measured ones (in Carrier and Wei, arXiv:cond-mat/0403409), while its gaps are usually too narrow, and its spin splittings have had only one test against measurement (Sakano et al., arXiv:1205.3005)."}, "notes": ["The bands, and so the gap, were made self-consistent with spin–orbit coupling, with no atom moved.", "Coordinates of k are in the reciprocal axes of the conventional cell.", "The remaining notes are on the crystal's structure and ground state.", "The gap in r²SCAN is typically 20 to 30% too narrow, by our tests."], "values": {"r²SCAN_gap_without_the_coupling_eV": 7.08, "r²SCAN_gap_with_the_coupling_eV": 7.07, "valence_top_at": "near k = (0.4, 0.49, 0.11)", "conduction_bottom_at": "Γ", "valence_spin_splitting_meV": 19, "valence_spin_splitting_coefficient_α_eV_Å": 0.16, "conduction_spin_splitting_meV": 0, "conduction_spin_splitting_coefficient_α_eV_Å": "under 0.05"}, "structure": {"cell": {"a": 6.888, "b": 6.891, "c": 9.053, "beta": 111.98}, "sites": [["Ba", "4a", 0, 0.1255, 0], ["Be", "4a", 0.0933, 0.3831, 0.6643], ["P", "4a", 0.4303, 0.1362, 0.8349], ["O", "4a", 0.0075, 0.4354, 0.8029], ["O", "4a", 0.0871, 0.2067, 0.3406], ["O", "4a", 0.2148, 0.1767, 0.7023], ["O", "4a", 0.3985, 0.1256, 0.9951], ["F", "4a", 0.2468, 0.4558, 0.153]], "relaxed_in": "r²SCAN", "starting_structure": "a measured one from the Crystallography Open Database"}, "ground_state": {"method": "r²SCAN", "program": "dft", "energy_above_hull_meV_per_atom": 0, "magnetic_order": "none"}, "notes_on_the_results": {"notes": ["Without the coupling, neither edge is a threefold level that lies clear of the other bands, so no split-off energy is given.", "Spins at the valence edge: the band's two branches lie 19 meV apart. The edge lies 0.101 Å⁻¹ from the zone-boundary point k = (0.5, 0.5, 0), where time reversal makes them meet, and 12 meV higher than the band there. Near that point they part by 2αk, with a linear coefficient α of 0.16 eV Å roughly along [3 3 −1] and next to nothing across it. The spins keep mostly to one axis, roughly along [3 2 0]. Their component along it makes up 98% of their squared length, with each direction of k weighted by its splitting squared. By the same measure, Rashba's pattern makes up 2%. The points that are equivalent to it, or nearly, have other axes, and over them all the share is 68%.", "Spins at the conduction edge: the band's two branches lie within 1 meV of each other. Near Γ they have no splitting that is linear in k, or one with a coefficient under 0.05 eV Å.", "The remaining notes are on the crystal's structure and ground state.", "The crystal's relaxation began in space group P1 with 16 atoms in the primitive cell, and ended within 0.03 Å of the higher symmetry of space group Cc."]}, "run_times": {"this_property": ["r²SCAN+SOC single point with band energies (16 atoms, 48 k-points, with a search for the band edges over many further k-points): 44 s on 16 vCPUs (AMD EPYC)."]}}